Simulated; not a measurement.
{"formula": "LiOsF6", "space_group": "R-3", "property": "electric field gradients and quadrupole couplings", "method": {"name": "r²SCAN", "program": "dft", "known_error": "These runs use the DFT code's usual PAW data, as the ground state did."}, "notes": ["The gradients are for atoms at rest. Vzz is the tensor's principal value of largest size. A coupling is the size of eQVzz/h, for the isotope's tabulated quadrupole moment Q (Stone, IAEA, INDC(NDS)-0833, 2021).", "Spin–orbit coupling is left out, which can move the gradients at and beside Os. In our tests it moved some heavy elements' by next to nothing, and Bi's in Bi₂Se₃ by over half.", "We haven't compared a gradient at Os with measurement, so the known error doesn't cover it.", "The gradients are those of the magnetic state, whose order, uneven filling of the orbitals or slight distortion can give a site a gradient or an asymmetry that the structure's symmetry forbids. Where it makes a site's atoms differ, the largest is given. An NQR line leaves out the hyperfine field of that order, which would split it.", "The gradient at Os depends on how its open d shell is filled, which spin–orbit coupling, left out here, can change. In our tests on four salts of Fe with nearly degenerate d orbitals, the splittings were mostly 1.6 to 3 times too large.", "The remaining notes are on the crystal's structure and ground state.", "With spin–orbit coupling a gap in r²SCAN is usually too narrow, so it needn't be nearer the real one than the gap without.", "The magnetic orders were compared without spin–orbit coupling, which is strong on Os, and can change which is lowest.", "r²SCAN can choose the wrong magnetic order, or give one to a crystal that really has none."], "caution": "The crystal's structure or ground state is in some doubt; see the notes after the results.", "values": {"sites": {"Li": {"Vzz_1e21_V_per_m2": -0.013, "asymmetry": 0.0, "isotope": "7Li", "quadrupole_coupling_size_MHz": 0.012, "highest_NQR_line_MHz": 0.006}, "Os": {"Vzz_1e21_V_per_m2": -0.94, "asymmetry": 0.06, "Vzz_axis": "along c", "isotope": "189Os", "quadrupole_coupling_size_MHz": 19.5, "highest_NQR_line_MHz": 9.78}, "F": {"Vzz_1e21_V_per_m2": 14.4, "asymmetry": 0.06}}}, "structure": {"cell": {"a": 5.052, "c": 13.583}, "sites": [["Li", "3a", 0, 0, 0], ["Os", "3b", 0, 0, 0.5], ["F", "18f", 0.0117, 0.3822, 0.2471]], "relaxed_in": "r²SCAN", "starting_structure": "a calculated one from the Materials Project"}, "ground_state": {"method": "r²SCAN", "program": "dft", "energy_above_hull_meV_per_atom": 0, "magnetic_order": "antiferromagnetic"}, "notes_on_the_results": {"notes": ["By Löwdin's projections in the DFT code, Os's d orbitals hold 5.33 electrons, and dxy + dx²−y² − (dxz + dyz)/2 − dz² is 0.00, with z along the axis of Vzz. These counts move charge from anions to cations, so they compare only between sites with like neighbours, and to about 0.03 electron. A positive imbalance makes Vzz more positive, but uneven p orbitals, which aren't counted, often outweigh it.", "The remaining notes are on the crystal's structure and ground state.", "Without a U, the gap in r²SCAN of a compound with moments on an open d shell can be several times too narrow."]}, "run_times": {"this_property": ["r²SCAN single point with electric field gradients (16 atoms, 216 k-points, spin-polarised): 2.8 min on 4 vCPUs (Intel Xeon).", "r²SCAN single point (16 atoms, 216 k-points, spin-polarised): 32 s on 16 vCPUs (AMD EPYC).", "Together these used 20 vCPU-minutes."]}}